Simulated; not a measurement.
{"material": "amorphous Si₈₂Al₁₈ oxynitride with 73% N", "nominal_atomic_percent": {"Al": 7.5, "N": 42.57, "O": 15.75, "Si": 34.18}, "how_its_cells_were_made": "The learned potential PET-MAD-S 1.6 cooled 6 melts of about 102 atoms (starting temperature 3800 to 4200 K) at 84 to 92 K/ps, with its pressure corrected to DFT's, to 45% of their starting temperature, and then to 300 K in a few ps. VASP, in r²SCAN+rVV10 without spin, then relaxed each glass's atoms and volume at 0 K. Springs kept the hot anions from pairing. So fast a quench leaves more disorder than a real glass has, and the composition may really crystallise or unmix.", "cell": "Number 6 of 6. One cell's values scatter about the glass's.", "atoms_in_the_cell": {"Al": 8, "N": 44, "O": 16, "Si": 35}, "structure": {"method": "A learned potential's quench, last relaxed in r²SCAN+rVV10 by our DFT code.", "cubic_cell_side_angstrom": 10.666, "positions_angstrom": {"Al": [[3.83, 0.0, 9.64], [7.28, 3.34, 1.66], [2.84, 2.47, 8.23], [3.3, 0.82, 4.36], [2.18, 2.64, 2.49], [4.73, 8.25, 8.17], [10.65, 2.28, 7.66], [6.61, 6.16, 10.47]], "N": [[1.55, 7.56, 0.67], [1.88, 2.09, 4.27], [10.22, 9.27, 4.65], [3.44, 1.1, 2.47], [7.16, 3.91, 7.04], [6.27, 4.87, 1.11], [8.93, 3.53, 2.51], [6.44, 8.78, 8.63], [10.41, 3.17, 5.07], [9.81, 6.35, 4.38], [4.92, 1.06, 5.2], [7.55, 2.07, 0.34], [7.42, 7.39, 3.21], [0.95, 2.57, 1.21], [5.55, 5.64, 8.97], [6.76, 5.87, 4.98], [9.73, 1.16, 3.7], [10.12, 0.8, 10.65], [1.03, 8.17, 6.32], [2.64, 9.84, 4.85], [6.2, 2.75, 8.91], [3.73, 3.78, 2.33], [5.52, 0.09, 10.44], [10.47, 4.13, 8.18], [7.49, 2.82, 4.8], [9.6, 6.95, 1.53], [6.06, 2.19, 2.68], [3.4, 8.83, 1.74], [2.83, 4.31, 8.85], [0.5, 0.62, 6.25], [8.88, 1.91, 8.32], [2.38, 0.36, 0.07], [7.02, 7.93, 0.47], [3.34, 6.97, 8.18], [4.61, 5.99, 3.13], [1.75, 3.11, 6.85], [6.65, 0.65, 7.3], [3.88, 0.99, 8.07], [1.15, 7.33, 3.38], [4.57, 9.38, 6.74], [3.96, 6.24, 0.26], [8.84, 9.59, 1.87], [8.06, 10.33, 9.8], [5.11, 3.75, 4.88]], "O": [[3.85, 8.81, 9.77], [1.43, 5.74, 6.78], [8.26, 7.79, 5.87], [10.13, 8.74, 10.23], [7.95, 5.17, 9.34], [9.69, 4.04, 0.1], [7.91, 10.07, 4.5], [4.68, 2.44, 0.32], [0.53, 4.87, 2.28], [3.35, 7.25, 5.58], [8.83, 9.8, 7.18], [1.22, 1.92, 9.03], [5.18, 8.36, 4.28], [2.46, 4.65, 4.56], [1.28, 9.95, 2.3], [10.39, 6.29, 9.61]], "Si": [[8.17, 6.74, 4.63], [4.6, 2.26, 1.92], [0.26, 7.64, 4.82], [3.95, 8.75, 5.3], [9.18, 10.25, 3.43], [6.66, 4.26, 5.48], [0.29, 1.5, 4.83], [9.4, 9.98, 0.25], [1.42, 4.51, 7.84], [10.33, 3.67, 1.52], [1.49, 3.51, 5.24], [2.32, 7.07, 6.84], [5.85, 6.94, 3.83], [10.62, 7.32, 0.15], [6.59, 4.39, 8.57], [4.96, 0.4, 6.84], [9.02, 2.77, 4.02], [8.14, 7.93, 1.78], [1.04, 1.41, 10.6], [3.84, 5.64, 9.18], [3.98, 4.58, 3.93], [5.91, 2.21, 4.37], [8.74, 9.3, 5.67], [10.55, 6.25, 2.81], [1.14, 9.81, 5.72], [6.02, 1.75, 10.3], [2.74, 10.45, 1.6], [1.77, 8.36, 2.21], [6.58, 9.38, 10.24], [9.62, 4.87, 9.38], [8.68, 1.43, 9.94], [4.67, 5.25, 1.55], [3.25, 7.82, 0.32], [7.3, 2.23, 7.67], [7.5, 10.02, 8.09]]}}, "density": {"method": "The volume that VASP's r²SCAN+rVV10 gave after the learned potential's quench.", "known_error": "It was 4% from the measured density (root mean square) in 45 oxide glasses and dense films.", "g_per_cm3": 2.83}, "thermal_conductivity": {"method": "Calculated by the harmonic theory of Allen and Feldman, in r²SCAN+rVV10 without spin, by our plane-wave PAW DFT code. That relaxed the cell's atoms again at its volume, to 0.003 eV/Å, and found its force constants by perturbation theory, at 500 eV and Γ. They were interpolated to 4×4×4 wavevectors, with the long-ranged forces of the Born charges. A mode's diffusivity sums its couplings to the others by the heat flux, and we gave that sum's delta function a Gaussian's standard deviation of 1.7 meV, which is four spacings of the lower half of the modes. The modes have Bose–Einstein statistics, and the structure is frozen at every temperature. Anharmonicity, the long free paths of sound waves, any electrons' heat and a film's interfaces are left out.", "known_error": "It usually reads low, and it failed its check on films. For about 55 bulk oxide glasses at room temperature, it gave a median 0.8 of the measured value, and 0.65 to 1.1 for eight in ten. About a quarter of those were measured as diffusivities, which we multiplied by our own heat capacities. For 19 oxide and nitride films the median was 0.8 too, but that range was 0.5 to 1.6, and it predicted the changes between one laboratory's films no better than assuming none. In–Zn and In–Ga–Zn oxides read 0.45 to 0.75, and no oxide of Hf or Zr could be checked. Other temperatures are nearly unchecked, and the cold values can be much lower still, as Si₃N₄'s was at 100 K.", "cautions": ["Some of these results are doubtful; see the notes after them."], "at_300_k_w_per_m_k": 1.2, "along_x_y_and_z_at_300_k_w_per_m_k": [1.21, 1.27, 1.13], "by_temperature_w_per_m_k": {"100 K": 0.462, "150 K": 0.729, "200 K": 0.933, "250 K": 1.09, "300 K": 1.2, "400 K": 1.36, "500 K": 1.46, "600 K": 1.53}, "notes_on_the_results": {"cautions": ["In this cell, halving or doubling the Gaussian changes the value at 100 K by 15%."]}}, "dielectric_response": {"method": "Perturbation theory in r²SCAN+rVV10 by our DFT code, on a shifted 2×2×2 mesh, with the ions' part from the harmonic modes at Γ. One soft mode can dominate that part in a cell.", "known_error": "These weren't themselves checked against measurements. In 356 oxide cells both constants were a median 2% above those of a method in VASP, whose static constant erred by about 25% against measured oxides. That one was 1.6 to 1.8 times too high for five of nine films with much La or Zr, and only 0.4 to 0.6 of the four highest measured constants, those of Nb₂O₅, SrTa₂O₆, LaLuO₃ and a bismuth borate.", "electronic_dielectric_constant": 3.52, "static_dielectric_constant": 7.04, "mean_born_charges_e": {"Al": 2.77, "N": -2.3, "O": -1.94, "Si": 3.14}}, "run_times": ["r²SCAN+rVV10 relaxation, perturbation theory with a field and Allen–Feldman sums in our DFT code (103 atoms): 346 s on 16 vCPUs (AMD EPYC)."]}